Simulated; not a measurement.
{"formula": "W3MoSe8", "space_group": "P-6m2", "property": "barrier to an ion's migration", "of": {"ion": "Se", "charge": -2, "mechanism": "vacancy", "path": "the easiest"}, "method": {"name": "r²SCAN+rVV10 in a supercell, on paths from nudged elastic bands in the learned potential PET-MAD", "program": "The DFT code, with UPET 0.3.1 and ASE 3.30 for the paths", "known_error": "For doubly charged ions in crystals without moments we have compared only four barriers with measurements, which plain r²SCAN missed by 0.1 to 0.3 eV, three of them too low."}, "notes": ["The values leave out spin–orbit coupling."], "caution": "Some of these results are doubtful; see the notes after them.", "structure": {"cell": {"a": 3.301, "c": 26.271}, "sites": [["W", "1a", 0, 0, 0], ["W", "2h", "1/3", "2/3", 0.2502], ["Mo", "1b", 0, 0, 0.5], ["Se", "2g", 0, 0, 0.1869], ["Se", "2g", 0, 0, 0.3136], ["Se", "2h", "1/3", "2/3", 0.0634], ["Se", "2h", "1/3", "2/3", 0.4369]], "relaxed_in": "r²SCAN+rVV10", "starting_structure": "an ordered model of a disordered alloy, made by putting other elements into a structure from the Materials Project or the Crystallography Open Database and relaxing it with the learned potential PET-OMat"}, "values": {"barrier_eV": null}, "ground_state": {"method": "r²SCAN+rVV10", "program": "dft", "energy_above_hull_meV_per_atom": 1, "magnetic_order": "none"}, "notes_on_the_results": {"notes": ["No barrier is given, since with the charge of Se as a simple ion, the vacancy's supercell has no gap left, so either that isn't its charge or the supercell is too small.", "The search ran in the learned potential PET-MAD, in a supercell of 108 atoms that repeats every 9.9 Å, with the crystal's lattice held. The vacancy is made by removing Se²⁻, against a uniform background charge.", "As the potential relaxes it, without DFT, the vacancy is lowest at Se4. It is 0.41 eV higher at Se3, 0.44 eV higher at Se2 and 0.45 eV higher at Se1.", "Energies are counted from the vacancy's lowest form, and the potential's values, with the same correction for the cell's size, are in brackets. Those come from structures that the potential relaxed and DFT didn't. The vacancy's hop calculated in r²SCAN+rVV10 is one from Se4 to Se4, of 3.30 Å along a, with its saddle at 1.85 eV (1.74).", "The potential's own energies, on structures that it relaxed and DFT didn't, give 1.74 eV. Taken as they stand, DFT's give a path in the ab plane at 1.85 eV, which includes −0.02 eV for the cell's size, from structures that the potential relaxed and DFT didn't. That figure fails a check, so it may be far off, and doesn't count as a value.", "In the supercell the potential has 1.76 eV for the saddle that limits its own easiest path, and on the same structures, with no atom moved, a second potential, PET-OMat, has 1.79 eV.", "The remaining notes are on the crystal's structure and ground state.", "At its size, the gap in r²SCAN+rVV10 is typically 20 to 40% too narrow, by our tests, and can be under half the real one."]}, "run_times": {"this_property": ["The learned potential PET-MAD, relaxations and nudged elastic bands for a vacancy's hops (107 atoms, at least 9 paths, minima and saddles relaxed again with 323 atoms): 8.9 min on 16 vCPUs (AMD EPYC).", "The learned potential PET-MAD, finite-difference Hessian to precondition DFT's steps, 2 runs (107 atoms): 2.1 to 2.2 min each on 4 vCPUs (AMD EPYC).", "r²SCAN+rVV10 single point, 5 runs (107 atoms, 1 k-point, charged cell): 32 to 43 s each on 16 vCPUs, summing to 3.2 min.", "Together these used 3.5 vCPU-hours."]}}